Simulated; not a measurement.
{"formula": "Ti2CuZn", "space_group": "P4/mmm", "property": "magnetic ground state among collinear orders", "method": {"name": "r²SCAN", "program": "dft", "known_error": "On metals with no moment on V to Ni or in an f shell in our tests, it told rightly whether a magnet has a net moment or is an antiferromagnet in 4 of 7, gave moments to 7 of 18 that have no magnetic order, and made weak magnets' moments several times too large. Its competing phases and elements may have used any of our builds. Put on one zero, their energies agreed within 0.13 meV per atom in nine of ten, but about one magnetic run in fifty ended in another state."}, "notes": ["The moments are spins alone, and a site's is that within a sphere whose radius is about 0.4 of its atom's shortest bond.", "The polarisation is averaged over about 0.1 eV.", "r²SCAN can give a metal moments that are too large, or that the real one lacks, and can choose the wrong order."], "caution": "Some of these results are doubtful; see the notes after them.", "values": {"magnetic_order": "ferromagnetic", "kind_of_order_is_decided_in_this_method": true, "net_moment_μB_per_formula_unit": 1.86, "magnetisation_T": 0.37, "site_moments_μB": {"Ti": 0.7, "Cu": 0.07}, "spin_polarisation_at_fermi_level_percent": 0, "list_of_orders": [{"order": "parallel spins", "energy_meV_per_magnetic_atom": 0}, {"order": "spins opposed in none of the Ti–Ti pairs at 2.80 Å, all at 3.77 Å and none at 3.96 Å", "energy_meV_per_magnetic_atom": 3.6}, {"order": "spins opposed in 1/4 of the Ti–Ti pairs at 2.80 Å, none at 3.77 Å and half at 3.96 Å", "energy_meV_per_magnetic_atom": 24}, {"order": "spins opposed in half of the Ti–Ti pairs at 2.80 Å, none at 3.77 Å and half at 3.96 Å", "energy_meV_per_magnetic_atom": 36}]}, "structure": {"cell": {"a": 3.956, "c": 3.781}, "sites": [["Ti", "2e", 0, 0.5, 0.5], ["Cu", "1a", 0, 0, 0], ["Zn", "1c", 0.5, 0.5, 0]], "relaxed_in": "r²SCAN", "starting_structure": "a calculated one from the Alexandria database"}, "ground_state": {"method": "r²SCAN", "program": "dft", "energy_above_hull_meV_per_atom": 41}, "notes_on_the_results": {"notes": ["By their coarse meshes of k-points, the list's energies can be several meV off.", "This is the lowest state found from 11 collinear starts. The list's distances and energies, per Ti, are from rougher runs with fewer k-points, on the structure relaxed from parallel spins. With the two compared states relaxed and with the full k-points, the best other state lies 4.2 meV per Ti higher. The list leaves out further states, from +38 up."]}}